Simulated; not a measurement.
{"formula": "Hg2P2Se6", "space_group": "C2/c", "property": "point defect", "of": {"defect": "O on Se's site", "site": ["Se", "8f", 0.2142, 0.1096, 0.1583]}, "method": {"name": "HSE06 supercell at one k-point, with the atoms held where r²SCAN+rVV10 left them after a search in PBEsol, and corrected for its size", "program": "VASP 6.6.1, with our DFT code for the band gap and the permittivities, and pydefect 0.10.1 for the correction"}, "notes": ["Charges from +2 to −2 were calculated, in a supercell of 60 atoms whose images lie 11.4 Å apart. There, at one mean-value k-point, away from Γ, VASP relaxed 19 defect structures with PBEsol, and then, with r²SCAN+rVV10, the best at each charge that the defect held. A relaxation stops, often at its first step in the second functional, once it is predicted to gain under 4 meV more in the first or 8 meV in the second, and that gain is counted. One that runs out of steps may have up to 50 meV left. The size correction (after Kumagai and Oba) uses a static permittivity taken as 7.7 to 17.9 by axis. In our DFT code's perturbation theory with r²SCAN a polar vibration is too near zero in frequency to fix the permittivity, and that vibration is taken as real and very soft. Of three sites it is on the one that is lowest at a charge of 0, by 0.02 and 0.14 eV in PBEsol. Its other charges were started only there, and on another site its levels may differ.", "An electron that might trap itself beside it wasn't sought. Only the nearest neighbours are listed, so longer bonds may be left out.", "The remaining notes are on the crystal's structure and ground state.", "The gap in r²SCAN+rVV10 is typically 20 to 30% too narrow, by our tests."], "caution": "Some of these results are doubtful; see the notes after them.", "values": {"host_band_gap_eV": 1.9, "stable_charges": [2, 0], "further_charges_may_be_stable": true, "transition_levels": [{"charges": "+2/0", "above_valence_band_eV": 0.05, "below_conduction_band_eV": 1.84}]}, "structure": {"cell": {"a": 6.572, "b": 11.445, "c": 13.691, "beta": 98.28}, "sites": [["Hg", "8f", 0.1765, 0.0918, 0.4393], ["P", "8f", 0.206, 0.2339, 0.9168], ["Se", "8f", 0.1188, 0.4186, 0.1227], ["Se", "8f", 0.1279, 0.1996, 0.6124], ["Se", "8f", 0.2142, 0.1096, 0.1583]], "relaxed_in": "r²SCAN+rVV10", "starting_structure": "a measured one from the Crystallography Open Database"}, "ground_state": {"method": "r²SCAN+rVV10", "program": "our DFT code", "energy_above_hull_meV_per_atom": 0, "magnetic_order": "none"}, "notes_on_the_results": {"notes": ["VASP then ran HSE06 on four of the defect's structures and on the perfect cell, with the atoms held. Those are the states that were stable in r²SCAN or might become so, and the hybrid hasn't tested any other charge. The valence-band top is the perfect cell's highest level, moved by r²SCAN's step from its k-point to the true top, and the gap of 1.9 eV is HSE06's by our DFT code. These values leave out spin–orbit coupling, which narrows the ground state's gap by 0.04 eV.", "As the Fermi level rises through the gap, the defect's charge goes from +2 to 0. (+2/0) lies 0.05 eV above the valence-band top and 1.84 eV below the conduction-band bottom. It takes more than one electron at once, and there the charge +1 lies at most 0.05 eV higher (which is what a free hole adds to the charge of 0), so the size of any negative U isn't known. No negative state was found to be stable in the gap (though the crossing (0/−2) lies only 0.02 eV inside the conduction band).", "Counting from the valence-band top, the study from r²SCAN+rVV10's energies, in the same gap, has (0/−2) at 1.73 eV.", "At a charge of 0, it has 1 P at 1.49 Å, where Se had 1 P at 2.17 Å, and lies 0.6 Å off the site. At a charge of +2, it has 1 P at 1.49 Å, where Se had 1 P at 2.17 Å, and lies 0.8 Å off the site, and one Hg atom has moved 1.6 Å off its site.", "That near the valence-band top, and at so high a charge, (+2/0) may not lie in the gap at all, given the error of the correction for the cell's size."], "on_the_method": {"known_error": "This sort of defect wasn't checked systematically, but donors' levels deeper than 0.1 eV were 0.3 eV from measured ones on average, and anion vacancies' 0.5 eV."}}, "run_times": {"this_property": ["Our DFT code, r²SCAN single point (20 atoms, 24 k-points): 17 s on 4 vCPUs (AMD EPYC).", "Our DFT code, r²SCAN single point (20 atoms, 105 k-points): 13 s on 16 vCPUs (AMD EPYC).", "Our DFT code, r²SCAN single point with band energies, 3 runs (20 atoms): from 7 s (45 k-points, bands at 4 k-points) to 27 s (24 k-points, bands at 67 k-points) on 16 vCPUs, summing to 53 s.", "Our DFT code, r²SCAN single point with band energies, 2 runs (20 atoms, 24 k-points): 19 s (bands at 5 k-points) and 24 s (bands at 8 k-points) on 4 vCPUs (AMD EPYC).", "Our DFT code, HSE06 single point with band energies (20 atoms, 30 k-points, bands at 4 k-points): 3.0 min on 32 vCPUs (Intel Xeon).", "Our DFT code, r²SCAN DFPT Γ-point phonons, permittivity and Born charges with their ground state (20 atoms, 50 k-points, further k-points of its own for the field's response): 1.8 min on 16 vCPUs (AMD EPYC).", "pydefect, finite-size charge corrections, 21 runs: 1 to 5 s each on 4 vCPUs (AMD EPYC), summing to 50 s.", "Its runs, timed or not, include those on the perfect crystal, and the semilocal search for the defect's structures."]}}